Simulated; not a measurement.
{"material": "amorphous Zr₀.₆Al₀.₄O₁.₈ on Si", "family": "amorphous insulators on silicon, germanium and other cubic channels", "design": {"channel": "Si", "host": "Zr", "guest": "Al", "share": 0.4, "nitrogen": 0}, "what": "one periodic stack of amorphous Zr₀.₆Al₀.₄O₁.₈ and Si(001), with two interfaces", "formula": "Al16Zr24O88Si88", "method": "A stack is periodic, with two abrupt interfaces on Si(001), and has no native oxide, interlayer, hydrogen or fixed charge. The insulator has just enough extra anions to take the electrons of the faces' cut bonds. The insulator was melted and quenched between the faces by the learned potential PET-MAD, with every mass set to 25 u, under restraints that keep the channel whole, its back bonds free of anions, the anions apart and the film unpolarised. Then r²SCAN relaxed it for up to about eight steps at one k-point, with the channel's inner planes held, and lined up the two sides by the potentials at their atoms. The insulator's edges are medians over 6 cells of the glass alone, which PET-MAD quenched and r²SCAN relaxed. They are from PBE0 with 1/ε∞ of exact exchange, in one snapshot of PET-MAD's zero-point and 300 K vibrations. The channel's edges are HSE06's at r²SCAN's lattice, with the valence edge raised as spin–orbit coupling raises r²SCAN's. The code is our DFT code, but for the channel's lattice and spin–orbit shift and the glass's ε∞, which are VASP's.", "check_against_measurements": {"summary": "This method failed its check, against internal photoemission from one group on 12 channels and photoemission from seven groups on silicon. Between channels, a change in the insulator's conduction edge over the channel's valence edge was 0.68 eV off (root mean square), where 0.5 was allowed and predicting no change gives 0.70. A change of insulator was 0.69 eV off for electrons, against 0.64, and 0.87 for holes, against 0.92. Without silica, both were about twice as far off as predicting no change. Against internal photoemission, the conduction edges of insulators other than silica lay 0.5 eV too low on silicon, on average, and 0.5 eV too high on germanium. Barriers for holes were 0.7 eV too high on average, and Al₂O₃'s and HfO₂'s on silicon 0.9 to 2.3 eV too high. Nine of the alloy channels weren't compared, SiGe among them. The channel's gap, which the barrier for electrons subtracts, is unchecked, as are the density, the permittivity and the bonds.", "properties": {}}, "caveats": ["The potential feels no long-range field, and it sets where the ions near the interface end up, and so the interface's dipole. Melting eight pairs again in r²SCAN moved their mean barriers by up to 0.7 eV, and the standard errors leave that out.", "A stack has a gap if r²SCAN gives it over 0.3 eV at its one k-point. The others are averaged in, and the mean is unsound if they are the majority.", "By our own rule, a cell is partly crystallised if its cations' strongest Bragg peak is over half a perfect crystal's. Glassy ones have 0.15 to 0.4 of it, and some lie between.", "The hybrid's gaps of these glasses can miss those of real films by about 2 eV either way. Silica's is 9.9 eV against a measured 8.9 (Afanas'ev and Stesmans, 2000)."], "why_null": "On silicon, melts by this potential put the conduction edges of Al₂O₃, AlN and ZrO₂ 0.9 to 1.7 eV below those from internal photoemission, so such melts' barriers are left null where the cations are mostly Al or mostly Zr.", "against_photoemission": "This very pair wasn't compared. In the check's ZrO₂ on Si, the insulator's conduction edge over the channel's valence edge is 0.57 eV below the median of 3 series of measurements (whose values span 1.0 eV), and the barrier for holes is 0.30 eV above the median of 3 series of measurements (whose values span 0.6 eV). This design may miss by another amount.", "this_stack": {"electron_barrier_ev": null, "hole_barrier_ev": null, "r2scan_gap_at_one_k_point_ev": 1.302}, "mean_of_all_stacks": {"electron_barrier_ev": null, "hole_barrier_ev": null, "percent_with_a_gap": 100.0}, "partly_crystallised": false, "strongest_bragg_peak_of_the_cations": 0.18, "mean_atom_of_the_channel_faces": {"bonds_to_insulator_anions": 2.0, "bonds_to_insulator_cations": 0.0, "bonds_along_the_face": 0.0, "share_with_under_four_bonds": 0.0}, "largest_force_left_ev_angstrom": 0.088, "quench_ps": 14.1, "structure_from_learned_potential": {"lattice_angstrom": [[10.88, 0.0, 0.0], [0.0, 10.88, 0.0], [0.0, 0.0, 29.378]], "sites_fractional": [["Si", 0.0306, 0.0095, 0.4624], ["Si", 0.2297, 0.2268, 0.4575], ["Si", 0.0019, 0.5184, 0.4689], ["Si", 0.2183, 0.7251, 0.4572], ["Si", 0.5091, 0.0152, 0.464], ["Si", 0.7209, 0.2173, 0.4629], ["Si", 0.5258, 0.5167, 0.4634], ["Si", 0.7342, 0.7226, 0.4645], ["Si", 0.1133, 0.3763, 0.42], ["Si", 0.3788, 0.1259, 0.4145], ["Si", 0.1216, 0.8705, 0.412], ["Si", 0.3752, 0.6193, 0.4182], ["Si", 0.6212, 0.3668, 0.4171], ["Si", 0.8731, 0.1142, 0.4197], ["Si", 0.6229, 0.8704, 0.4203], ["Si", 0.8719, 0.6203, 0.4163], ["Si", 0.9931, 0.2479, 0.3723], ["Si", 0.2524, 0.9981, 0.3694], ["Si", 0.9935, 0.7457, 0.3689], ["Si", 0.2465, 0.4954, 0.3721], ["Si", 0.4986, 0.2512, 0.3686], ["Si", 0.7482, 0.9937, 0.3719], ["Si", 0.4967, 0.7495, 0.3717], ["Si", 0.7485, 0.4933, 0.3708], ["Si", 0.125, 0.125, 0.324], ["Si", 0.375, 0.375, 0.324], ["Si", 0.125, 0.625, 0.324], ["Si", 0.375, 0.875, 0.324], ["Si", 0.625, 0.125, 0.324], ["Si", 0.875, 0.375, 0.324], ["Si", 0.625, 0.625, 0.324], ["Si", 0.875, 0.875, 0.324], ["Si", 0.0, 0.0, 0.2777], ["Si", 0.25, 0.25, 0.2777], ["Si", 0.0, 0.5, 0.2777], ["Si", 0.25, 0.75, 0.2777], ["Si", 0.5, 0.0, 0.2777], ["Si", 0.75, 0.25, 0.2777], ["Si", 0.5, 0.5, 0.2777], ["Si", 0.75, 0.75, 0.2777], ["Si", 0.125, 0.375, 0.2315], ["Si", 0.375, 0.125, 0.2315], ["Si", 0.125, 0.875, 0.2315], ["Si", 0.375, 0.625, 0.2315], ["Si", 0.625, 0.375, 0.2315], ["Si", 0.875, 0.125, 0.2315], ["Si", 0.625, 0.875, 0.2315], ["Si", 0.875, 0.625, 0.2315], ["Si", 0.0, 0.25, 0.1852], ["Si", 0.25, 0.0, 0.1852], ["Si", 0.0, 0.75, 0.1852], ["Si", 0.25, 0.5, 0.1852], ["Si", 0.5, 0.25, 0.1852], ["Si", 0.75, 0.0, 0.1852], ["Si", 0.5, 0.75, 0.1852], ["Si", 0.75, 0.5, 0.1852], ["Si", 0.125, 0.125, 0.1389], ["Si", 0.375, 0.375, 0.1389], ["Si", 0.125, 0.625, 0.1389], ["Si", 0.375, 0.875, 0.1389], ["Si", 0.625, 0.125, 0.1389], ["Si", 0.875, 0.375, 0.1389], ["Si", 0.625, 0.625, 0.1389], ["Si", 0.875, 0.875, 0.1389], ["Si", 0.999, 0.9981, 0.0917], ["Si", 0.2508, 0.2525, 0.0939], ["Si", 0.9949, 0.5021, 0.0925], ["Si", 0.2524, 0.7533, 0.0912], ["Si", 0.4973, 0.0014, 0.091], ["Si", 0.7477, 0.258, 0.091], ["Si", 0.4993, 0.5021, 0.0914], ["Si", 0.7487, 0.7534, 0.0903], ["Si", 0.1257, 0.3773, 0.0495], ["Si", 0.3762, 0.1366, 0.0456], ["Si", 0.1243, 0.8736, 0.0436], ["Si", 0.3822, 0.6321, 0.0445], ["Si", 0.6235, 0.3861, 0.0416], ["Si", 0.8782, 0.1326, 0.0475], ["Si", 0.6217, 0.8782, 0.0427], ["Si", 0.8775, 0.6302, 0.0434], ["Si", 0.0254, 0.2357, 0.0018], ["Si", 0.2275, 0.0301, 0.0038], ["Si", 0.0328, 0.7188, 0.9957], ["Si", 0.2411, 0.5114, 0.0051], ["Si", 0.5205, 0.2394, 0.9955], ["Si", 0.734, 0.0295, 0.0034], ["Si", 0.518, 0.7371, 0.992], ["Si", 0.7282, 0.5358, 0.9965], ["Zr", 0.9042, 0.259, 0.5555], ["O", 0.9012, 0.5164, 0.7494], ["Zr", 0.3005, 0.2556, 0.8297], ["O", 0.2513, 0.5396, 0.5571], ["O", 0.8307, 0.4, 0.5948], ["O", 0.1744, 0.1196, 0.8055], ["O", 0.3866, 0.0278, 0.693], ["O", 0.4568, 0.7792, 0.9422], ["O", 0.3469, 0.4394, 0.7887], ["O", 0.8322, 0.2382, 0.7611], ["O", 0.0312, 0.1078, 0.705], ["O", 0.9982, 0.9457, 0.5103], ["Al", 0.296, 0.5971, 0.7893], ["O", 0.4675, 0.5291, 0.8984], ["O", 0.6094, 0.1163, 0.7431], ["Zr", 0.0217, 0.1782, 0.7657], ["Zr", 0.5422, 0.622, 0.7088], ["Al", 0.7476, 0.0569, 0.9052], ["O", 0.4549, 0.9375, 0.6115], ["Zr", 0.4199, 0.9689, 0.9112], ["O", 0.115, 0.6226, 0.481], ["O", 0.9497, 0.539, 0.8881], ["O", 0.3856, 0.848, 0.8609], ["O", 0.9753, 0.3962, 0.6762], ["O", 0.4165, 0.9416, 0.7768], ["Al", 0.5834, 0.2166, 0.8862], ["O", 0.1913, 0.8598, 0.764], ["Al", 0.1607, 0.6757, 0.5456], ["O", 0.9311, 0.2003, 0.6199], ["O", 0.1231, 0.1283, 0.9875], ["O", 0.6317, 0.6167, 0.4768], ["O", 0.2642, 0.4057, 0.6925], ["Zr", 0.0886, 0.4773, 0.7139], ["Al", 0.6586, 0.0631, 0.5526], ["O", 0.9351, 0.0337, 0.795], ["O", 0.4493, 0.7478, 0.5607], ["Zr", 0.6357, 0.291, 0.7132], ["O", 0.9406, 0.4845, 0.5173], ["O", 0.5037, 0.791, 0.6817], ["O", 0.6822, 0.8805, 0.7826], ["Zr", 0.8974, 0.0554, 0.665], ["O", 0.9785, 0.2941, 0.9542], ["O", 0.7926, 0.9874, 0.9554], ["O", 0.0862, 0.8693, 0.8494], ["Al", 0.7886, 0.818, 0.741], ["O", 0.7782, 0.4929, 0.9462], ["O", 0.9905, 0.7499, 0.9441], ["Zr", 0.8249, 0.4044, 0.7954], ["O", 0.6444, 0.3857, 0.7806], ["O", 0.624, 0.1305, 0.993], ["O", 0.6169, 0.7261, 0.8674], ["Zr", 0.5385, 0.4915, 0.8285], ["O", 0.8033, 0.983, 0.8579], ["Al", 0.0708, 0.7453, 0.764], ["O", 0.7788, 0.2899, 0.5044], ["O", 0.4892, 0.2727, 0.9406], ["Zr", 0.433, 0.1194, 0.6285], ["O", 0.5839, 0.6365, 0.7791], ["Zr", 0.8795, 0.3619, 0.9054], ["Zr", 0.3314, 0.8521, 0.7099], ["Al", 0.9231, 0.8945, 0.8311], ["O", 0.1592, 0.5746, 0.6445], ["O", 0.36, 0.669, 0.739], ["O", 0.2883, 0.2792, 0.5064], ["O", 0.1349, 0.6093, 0.9885], ["Zr", 0.0654, 0.6877, 0.8838], ["O", 0.2356, 0.6701, 0.8998], ["Zr", 0.8716, 0.891, 0.5563], ["O", 0.0026, 0.6999, 0.567], ["O", 0.9235, 0.3132, 0.8424], ["O", 0.7042, 0.6645, 0.59], ["O", 0.8086, 0.9454, 0.7068], ["Al", 0.8469, 0.3264, 0.6497], ["O", 0.0787, 0.253, 0.5469], ["Al", 0.8356, 0.5628, 0.6948], ["O", 0.1896, 0.853, 0.6722], ["Zr", 0.7701, 0.6411, 0.8932], ["O", 0.4714, 0.4573, 0.5089], ["O", 0.7255, 0.4937, 0.8527], ["O", 0.6452, 0.1612, 0.8337], ["O", 0.104, 0.3462, 0.7638], ["O", 0.4318, 0.9721, 0.5073], ["O", 0.5022, 0.444, 0.717], ["Al", 0.3951, 0.68, 0.8928], ["O", 0.325, 0.3311, 0.589], ["Al", 0.3834, 0.3946, 0.916], ["O", 0.2045, 0.781, 0.5901], ["O", 0.9055, 0.6216, 0.6435], ["Al", 0.3387, 0.418, 0.5352], ["O", 0.6801, 0.9095, 0.5721], ["O", 0.2826, 0.0829, 0.5832], ["O", 0.346, 0.0857, 0.8632], ["Zr", 0.0685, 0.7433, 0.6406], ["O", 0.8088, 0.7607, 0.5097], ["O", 0.0548, 0.6724, 0.7114], ["Zr", 0.5367, 0.7933, 0.8112], ["O", 0.5663, 0.1531, 0.586], ["O", 0.4826, 0.2446, 0.6768], ["Al", 0.4535, 0.0813, 0.7437], ["Al", 0.2259, 0.2174, 0.5606], ["O", 0.7337, 0.6857, 0.7101], ["O", 0.6238, 0.1052, 0.4885], ["Zr", 0.3122, 0.4928, 0.6311], ["Zr", 0.7434, 0.0742, 0.7919], ["O", 0.8215, 0.0801, 0.5498], ["O", 0.9221, 0.8001, 0.7769], ["O", 0.7384, 0.4354, 0.6819], ["O", 0.6376, 0.649, 0.9759], ["O", 0.7408, 0.2274, 0.9092], ["Zr", 0.24, 0.9513, 0.8212], ["O", 0.1413, 0.6326, 0.8002], ["O", 0.4636, 0.5886, 0.6404], ["O", 0.3146, 0.4376, 0.9671], ["O", 0.1404, 0.1113, 0.4717], ["O", 0.3823, 0.2177, 0.7629], ["Zr", 0.8558, 0.5794, 0.5774], ["Zr", 0.5622, 0.7727, 0.6088], ["O", 0.9441, 0.9049, 0.6209], ["O", 0.4809, 0.3212, 0.857], ["O", 0.245, 0.7828, 0.5071], ["O", 0.7595, 0.1991, 0.6726], ["O", 0.2556, 0.3489, 0.8818], ["Zr", 0.3354, 0.8925, 0.5605], ["Al", 0.3725, 0.3592, 0.7333], ["O", 0.5798, 0.0517, 0.906], ["O", 0.4043, 0.6436, 0.8303], ["O", 0.8802, 0.7533, 0.8623], ["O", 0.2951, 0.9843, 0.9577]]}, "structure_after_r2scan": {"lattice_angstrom": [[10.88, 0.0, 0.0], [0.0, 10.88, 0.0], [0.0, 0.0, 29.378]], "sites_fractional": [["Si", 0.0314, 0.0106, 0.4622], ["Si", 0.2322, 0.2243, 0.4586], ["Si", 0.0083, 0.5163, 0.468], ["Si", 0.2214, 0.7255, 0.4569], ["Si", 0.5131, 0.0164, 0.4646], ["Si", 0.7249, 0.2195, 0.4639], ["Si", 0.5262, 0.5168, 0.4636], ["Si", 0.7373, 0.719, 0.4654], ["Si", 0.1177, 0.3738, 0.4202], ["Si", 0.3815, 0.1258, 0.4151], ["Si", 0.1222, 0.8707, 0.4123], ["Si", 0.3779, 0.6204, 0.4181], ["Si", 0.6225, 0.3668, 0.4178], ["Si", 0.8754, 0.1171, 0.4199], ["Si", 0.6268, 0.8704, 0.4219], ["Si", 0.8755, 0.6199, 0.4168], ["Si", 0.9951, 0.2485, 0.3719], ["Si", 0.2532, 0.9986, 0.3696], ["Si", 0.9945, 0.7463, 0.3688], ["Si", 0.2481, 0.4962, 0.3719], ["Si", 0.4998, 0.2519, 0.3687], ["Si", 0.7494, 0.995, 0.3722], ["Si", 0.4996, 0.7515, 0.3719], ["Si", 0.7497, 0.494, 0.371], ["Si", 0.125, 0.125, 0.324], ["Si", 0.375, 0.375, 0.324], ["Si", 0.125, 0.625, 0.324], ["Si", 0.375, 0.875, 0.324], ["Si", 0.625, 0.125, 0.324], ["Si", 0.875, 0.375, 0.324], ["Si", 0.625, 0.625, 0.324], ["Si", 0.875, 0.875, 0.324], ["Si", 0.0, 0.0, 0.2777], ["Si", 0.25, 0.25, 0.2777], ["Si", 0.0, 0.5, 0.2777], ["Si", 0.25, 0.75, 0.2777], ["Si", 0.5, 0.0, 0.2777], ["Si", 0.75, 0.25, 0.2777], ["Si", 0.5, 0.5, 0.2777], ["Si", 0.75, 0.75, 0.2777], ["Si", 0.125, 0.375, 0.2315], ["Si", 0.375, 0.125, 0.2315], ["Si", 0.125, 0.875, 0.2315], ["Si", 0.375, 0.625, 0.2315], ["Si", 0.625, 0.375, 0.2315], ["Si", 0.875, 0.125, 0.2315], ["Si", 0.625, 0.875, 0.2315], ["Si", 0.875, 0.625, 0.2315], ["Si", 0.0, 0.25, 0.1852], ["Si", 0.25, 0.0, 0.1852], ["Si", 0.0, 0.75, 0.1852], ["Si", 0.25, 0.5, 0.1852], ["Si", 0.5, 0.25, 0.1852], ["Si", 0.75, 0.0, 0.1852], ["Si", 0.5, 0.75, 0.1852], ["Si", 0.75, 0.5, 0.1852], ["Si", 0.125, 0.125, 0.1389], ["Si", 0.375, 0.375, 0.1389], ["Si", 0.125, 0.625, 0.1389], ["Si", 0.375, 0.875, 0.1389], ["Si", 0.625, 0.125, 0.1389], ["Si", 0.875, 0.375, 0.1389], ["Si", 0.625, 0.625, 0.1389], ["Si", 0.875, 0.875, 0.1389], ["Si", 0.9994, 0.998, 0.0931], ["Si", 0.2509, 0.2527, 0.0936], ["Si", 0.9967, 0.4996, 0.0927], ["Si", 0.2541, 0.7511, 0.0924], ["Si", 0.4973, 0.0016, 0.0911], ["Si", 0.7477, 0.2567, 0.0916], ["Si", 0.4976, 0.5026, 0.0917], ["Si", 0.7474, 0.753, 0.0908], ["Si", 0.1262, 0.3764, 0.0483], ["Si", 0.3757, 0.1349, 0.0454], ["Si", 0.1276, 0.8742, 0.0469], ["Si", 0.3783, 0.6292, 0.044], ["Si", 0.6203, 0.3831, 0.0427], ["Si", 0.8772, 0.1292, 0.0487], ["Si", 0.6196, 0.8773, 0.0425], ["Si", 0.8749, 0.6259, 0.045], ["Si", 0.0246, 0.23, 0.0036], ["Si", 0.2283, 0.0264, 0.0042], ["Si", 0.0323, 0.7211, 0.0025], ["Si", 0.2382, 0.5111, 0.0023], ["Si", 0.5198, 0.2363, 0.9959], ["Si", 0.734, 0.0279, 0.0037], ["Si", 0.5147, 0.7348, 0.9928], ["Si", 0.7241, 0.5319, 0.9984], ["Zr", 0.9098, 0.2589, 0.5565], ["O", 0.9228, 0.5019, 0.7543], ["Zr", 0.2853, 0.2633, 0.8204], ["O", 0.2529, 0.5402, 0.5596], ["O", 0.8384, 0.3988, 0.5958], ["O", 0.1791, 0.1051, 0.803], ["O", 0.3961, 0.0226, 0.6944], ["O", 0.4549, 0.7719, 0.9425], ["O", 0.3688, 0.4322, 0.7842], ["O", 0.8428, 0.232, 0.7641], ["O", 0.0408, 0.1027, 0.7038], ["O", 0.9927, 0.9457, 0.5096], ["Al", 0.3198, 0.5888, 0.7808], ["O", 0.468, 0.5263, 0.8962], ["O", 0.6229, 0.1115, 0.7421], ["Zr", 0.0286, 0.1661, 0.765], ["Zr", 0.5694, 0.618, 0.7069], ["Al", 0.7477, 0.0538, 0.9047], ["O", 0.4535, 0.9346, 0.6135], ["Zr", 0.4187, 0.9652, 0.9112], ["O", 0.1217, 0.6201, 0.4813], ["O", 0.9502, 0.5431, 0.8972], ["O", 0.3932, 0.8388, 0.861], ["O", 0.9938, 0.3964, 0.6798], ["O", 0.4283, 0.9319, 0.776], ["Al", 0.5802, 0.2083, 0.8854], ["O", 0.2054, 0.8394, 0.7659], ["Al", 0.1652, 0.6767, 0.5452], ["O", 0.9461, 0.2033, 0.6212], ["O", 0.1227, 0.124, 0.9883], ["O", 0.6337, 0.6146, 0.4779], ["O", 0.2779, 0.3973, 0.6923], ["Zr", 0.1114, 0.4678, 0.7199], ["Al", 0.6608, 0.0645, 0.5533], ["O", 0.9444, 0.0246, 0.7952], ["O", 0.4512, 0.7487, 0.5599], ["Zr", 0.6543, 0.2907, 0.7149], ["O", 0.9471, 0.4801, 0.5164], ["O", 0.5252, 0.7892, 0.6808], ["O", 0.695, 0.8737, 0.7826], ["Zr", 0.9056, 0.0542, 0.6635], ["O", 0.972, 0.2893, 0.9569], ["O", 0.7932, 0.988, 0.9556], ["O", 0.0938, 0.8636, 0.8531], ["Al", 0.8071, 0.8151, 0.7422], ["O", 0.7677, 0.4871, 0.9474], ["O", 0.9878, 0.7712, 0.9529], ["Zr", 0.8317, 0.4014, 0.7981], ["O", 0.6526, 0.3744, 0.7821], ["O", 0.6268, 0.1316, 0.9936], ["O", 0.6203, 0.7243, 0.8676], ["Zr", 0.5407, 0.4825, 0.828], ["O", 0.8133, 0.9812, 0.8587], ["Al", 0.0782, 0.7363, 0.7574], ["O", 0.7787, 0.2887, 0.5071], ["O", 0.4862, 0.2684, 0.9413], ["Zr", 0.4349, 0.1158, 0.6307], ["O", 0.5973, 0.6288, 0.7789], ["Zr", 0.8766, 0.3611, 0.9081], ["Zr", 0.3456, 0.8444, 0.7091], ["Al", 0.9334, 0.8876, 0.8332], ["O", 0.1747, 0.5801, 0.654], ["O", 0.3891, 0.6672, 0.7349], ["O", 0.2922, 0.2784, 0.5074], ["O", 0.1304, 0.6117, 0.9862], ["Zr", 0.0605, 0.6957, 0.8972], ["O", 0.2349, 0.6658, 0.897], ["Zr", 0.8713, 0.8888, 0.5563], ["O", 0.0085, 0.6976, 0.566], ["O", 0.9308, 0.318, 0.8458], ["O", 0.7099, 0.6657, 0.5931], ["O", 0.8264, 0.9464, 0.7093], ["Al", 0.8645, 0.3315, 0.6515], ["O", 0.0842, 0.2547, 0.5475], ["Al", 0.8709, 0.5675, 0.697], ["O", 0.1924, 0.835, 0.677], ["Zr", 0.7675, 0.6378, 0.895], ["O", 0.4707, 0.461, 0.5098], ["O", 0.7307, 0.4915, 0.8538], ["O", 0.6392, 0.1405, 0.8338], ["O", 0.1379, 0.3257, 0.7698], ["O", 0.4379, 0.9768, 0.5092], ["O", 0.5227, 0.4417, 0.7153], ["Al", 0.3945, 0.6766, 0.8905], ["O", 0.3289, 0.3323, 0.5899], ["Al", 0.3843, 0.3889, 0.913], ["O", 0.2082, 0.7806, 0.5908], ["O", 0.9154, 0.6099, 0.6383], ["Al", 0.3396, 0.4185, 0.5361], ["O", 0.6804, 0.909, 0.5706], ["O", 0.2857, 0.0839, 0.5856], ["O", 0.3434, 0.0732, 0.8632], ["Zr", 0.0686, 0.7379, 0.6392], ["O", 0.8109, 0.7496, 0.5124], ["O", 0.0154, 0.6723, 0.7072], ["Zr", 0.5455, 0.7866, 0.8098], ["O", 0.5704, 0.1489, 0.5896], ["O", 0.4864, 0.243, 0.6812], ["Al", 0.4674, 0.0733, 0.7452], ["Al", 0.2304, 0.2179, 0.562], ["O", 0.7563, 0.6824, 0.712], ["O", 0.6287, 0.1064, 0.4892], ["Zr", 0.3197, 0.4964, 0.6321], ["Zr", 0.7509, 0.0665, 0.7926], ["O", 0.8238, 0.0804, 0.5538], ["O", 0.9374, 0.7919, 0.78], ["O", 0.7615, 0.4382, 0.6862], ["O", 0.6354, 0.6467, 0.9787], ["O", 0.7388, 0.2249, 0.9071], ["Zr", 0.2468, 0.9408, 0.8226], ["O", 0.1616, 0.5997, 0.7736], ["O", 0.4721, 0.5894, 0.6399], ["O", 0.3078, 0.4399, 0.9626], ["O", 0.1437, 0.1086, 0.4741], ["O", 0.3956, 0.2091, 0.7636], ["Zr", 0.8578, 0.5779, 0.5744], ["Zr", 0.5662, 0.7722, 0.6081], ["O", 0.9474, 0.9014, 0.6204], ["O", 0.4849, 0.3186, 0.8576], ["O", 0.2468, 0.7853, 0.5069], ["O", 0.7746, 0.202, 0.6733], ["O", 0.2593, 0.3432, 0.8772], ["Zr", 0.3387, 0.8922, 0.5605], ["Al", 0.3983, 0.3401, 0.7261], ["O", 0.5799, 0.047, 0.9085], ["O", 0.4079, 0.638, 0.8271], ["O", 0.8853, 0.7509, 0.8666], ["O", 0.2922, 0.975, 0.9582]]}, "definitions": "The barrier for holes is the channel's valence edge less the insulator's, and that for electrons is the insulator's conduction edge less the channel's. By our own rule, the glass's valence edge passes over one filled level for every 20 anions, which in oxides usually puts it 0.2 to 0.7 eV under the highest, and with nitrogen can put it further. Its conduction edge passes over up to as many empty levels that are spread over fewer than ten atoms.", "run_times": ["r²SCAN and HSE06 on the channel's crystal in our DFT code (8 atoms): 26 s on 16 vCPUs (Intel Xeon).", "melt, quench and vibrations of the glass with PET-MAD, 6 runs (112 atoms): 2,454 to 3,212 s each on 4 vCPUs (AMD EPYC).", "r²SCAN relaxation of the glass in our DFT code, 6 runs (112 atoms): 98 to 473 s each on 16 vCPUs (AMD EPYC, Intel Xeon).", "levels of the glass in our DFT code, once with HSE06 and twice with dielectric-dependent PBE0, 6 runs (112 atoms): 279 to 484 s each on 16 vCPUs (AMD EPYC, Intel Xeon).", "melt and quench of the insulator on the channel with PET-MAD, 10 runs (216 atoms): 499 to 1,306 s each on 16 vCPUs (AMD EPYC, Intel Xeon).", "r²SCAN relaxation of the stack in our DFT code, 10 runs (216 atoms): 125 to 631 s each on 16 vCPUs (Intel Xeon)."]}